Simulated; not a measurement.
{"formula": "NaSbS2", "space_group": "C2/c", "property": "relaxed structure and ground state", "method": {"name": "r²SCAN+D3", "program": "dft", "in_general": "The crystal is relaxed with density functional theory in a plane-wave PAW code, using r²SCAN+D3, with spin. That is r²SCAN, a meta-GGA functional, with the D3(BJ) correction for dispersion forces. DFT starts from a learned potential's guess (PET-MAD or PET-OMat) where that lies near the starting structure, and from the starting structure too where the guess goes far. A few collinear magnetic orders are tried wherever a moment survives, and the relaxation keeps the starting symmetry unless such an order lowers it. All this is at 0 K, for perfectly ordered crystals, without zero-point energy, spin–orbit coupling or a Hubbard U. D3 adds an attraction between pairs of atoms, whose strength goes by their elements and their numbers of neighbours. It is used with Becke–Johnson damping and without its three-body term. D4 has one, but its pair terms differ too, since they depend on charges and have other fitted numbers. In the binding between layers, chains or molecules, that difference outweighed the triples in about half of 38 crystals that we compared. For some elements the pairs' strength can change abruptly with the number of neighbours, which put steps of up to 75 meV per atom in the energies of their measured crystals as we scaled the cells. Such steps turned up with Cr, Mn, Fe, Co, Ni, Ge, Mo, Tc, Ru, Pd, In, Sn, W, Re, Tl and Pb, though seldom with some of them.", "caveats": ["It was published in P-1, but has C2/c within 0.1 Å."]}, "values": {"volume_Å3_per_atom": 23.46, "density_g_per_cm3": 3.7, "formation_energy_eV_per_atom": -0.829, "band_gap_eV": 1.01, "least_direct_gap_eV": 1.09, "magnetic_order": "none"}, "structure": {"cell": {"a": 8.197, "b": 8.165, "c": 6.821, "beta": 124.72}, "sites": [["Na", "4e", 0, 0.1339, 0.25], ["Sb", "4e", 0, 0.6048, 0.25], ["S", "8f", 0.2236, 0.4097, 0.242]], "relaxed_in": "r²SCAN+D3", "starting_structure": "a measured one from the Crystallography Open Database", "before_relaxation": {"space_group": "P-1", "cell": {"a": 5.825, "b": 5.828, "c": 6.833, "alpha": 113.46, "beta": 113.48, "gamma": 90.07}, "sites": [["Na", "2i", 0.1338, 0.3684, 0.2495], ["Sb", "2i", 0.3972, 0.1027, 0.75], ["S", "2i", 0.1907, 0.8681, 0.2594], ["S", "2i", 0.3681, 0.6909, 0.7601]]}}, "measured": ["Measured at an unlisted temperature, in space group P-1: a = 5.825 Å, b = 5.828 Å, c = 6.833 Å, α = 113.46°, β = 113.48° and γ = 90.07° (Zhurnal Strukturnoi Khimii 20, 148, 1979; COD 1530128). The relaxed volume is 2.1% smaller. The relaxed crystal is more symmetric than the measured one: its cell's shape differs by strains of up to 0.6%, and its atoms are displaced by up to 0.03 Å."], "notes_on_the_results": {"notes": ["Relaxed NaSbS₂: space group C2/c, 8 atoms in the primitive cell, 23.46 Å³ per atom, 3.70 g/cm³", "The crystal began in space group P-1 with 8 atoms in the primitive cell, and ended within 0.03 Å of this higher symmetry.", "Neighbours: Na has 6 S (4 at 2.89 and 2 at 2.92 Å) [NaS₆ octahedron, angles 79 to 101°]. Sb has 4 S (2 at 2.45 and 2 at 2.76 Å, the nearest two 99° apart) [SbS₄, with angles of 86, 91, 99 and 175°]. S has 2 Sb at 2.45 and 2.76 Å and 3 Na (2 at 2.89 and 1 at 2.92 Å). The shortest Sb–Sb distance is 3.82 Å and Na–Sb 3.85 Å.", "Formation energy: −0.829 eV per atom, from bcc Na (space group Im-3m), rhombohedral Sb (space group R-3m) and orthorhombic S₈ (space group Fddd).", "Magnetism: no moments survive from a start with parallel spins.", "Band gap (r²SCAN+D3): 1.01 eV, indirect, from the zone-boundary point k = (0, 1, 0) to a point near k = (0.94, 0, −0.56). The least direct gap is 1.09 eV, at the zone-boundary point k = (0, 1, 0). Here k is in the reciprocal axes of the conventional cell."]}, "run_times": {"this_calculation": ["r²SCAN+D3 single point (8 atoms, 4×4×4 k-mesh, spin-polarised): 40 s on 4 vCPUs (Intel Xeon).", "r²SCAN+D3 relaxation, 2 runs (8 atoms, 9 steps): 12 s (4×4×4 k-mesh) and 27 s (240 k-points) on 16 vCPUs (AMD EPYC).", "r²SCAN+D3 single point with band energies (8 atoms, 4×4×4 k-mesh, bands at 198 k-points): 8 s on 16 vCPUs (AMD EPYC).", "r²SCAN+D3 single point with band energies, 3 runs (8 atoms, 4×4×4 k-mesh): from 7 s (bands at 30 k-points) to 16 s (bands at 25 k-points) on 4 vCPUs, summing to 33 s.", "s-dftd3, D3 dispersion energies at several volumes (8 atoms): 1 s on 4 vCPUs (Intel Xeon).", "Together these used 17 vCPU-minutes."]}}